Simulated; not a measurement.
{"formula": "Ga4SbAs3", "space_group": "P-43m", "property": "point defect", "of": {"defect": "Sb on As's site"}, "method": {"name": "HSE06 supercell at one k-point, with the atoms relaxed from where r²SCAN+rVV10 left them after a search in PBEsol, and corrected for its size, with r²SCAN+rVV10's changes of energy in a larger supercell of 96 atoms", "program": "VASP 6.6.1, with our DFT code for the band gap and the permittivities, and pydefect 0.10.1 for the correction", "known_error": "This sort of defect wasn't checked systematically, but donors' levels deeper than 0.1 eV were 0.3 eV from measured ones on average, and anion vacancies' 0.5 eV; those tests had no larger supercell and no relaxation in the hybrid."}, "notes": ["An electron that might trap itself beside it wasn't sought. Only the nearest neighbours are listed, so longer bonds may be left out.", "The remaining notes are on the crystal's structure and ground state.", "With spin–orbit coupling a gap in r²SCAN+rVV10 is usually too narrow, so it needn't be nearer the real one than the gap without."], "caution": "Some of these results are doubtful; see the notes after them.", "values": {"host_band_gap_eV": 0.84, "stable_charges": [0], "transition_levels": []}, "structure": {"cell": {"a": 5.764}, "sites": [["Ga", "4e", 0.2584, 0.2584, 0.2584], ["Sb", "1a", 0, 0, 0], ["As", "3c", 0, 0.5, 0.5]], "relaxed_in": "r²SCAN+rVV10", "starting_structure": "an ordered model of a disordered alloy, made by putting other elements into a structure from the Materials Project or the Crystallography Open Database and relaxing it with the learned potential PET-OMat"}, "ground_state": {"method": "r²SCAN+rVV10", "program": "our DFT code", "energy_above_hull_meV_per_atom": 29, "magnetic_order": "none"}, "notes_on_the_results": {"notes": ["Charges from +2 to −2 were calculated, in a supercell of 48 atoms whose images lie 10.0 Å apart. There, at one mean-value k-point, away from Γ, VASP relaxed twelve defect structures with PBEsol, and then, with r²SCAN+rVV10, the best at each charge that the defect held. A relaxation stops, often at its first step in the second functional, once it is predicted to gain under 4 meV more in the first or 8 meV in the second, and that gain is counted. One that runs out of steps may have up to 50 meV left. The size correction (after Kumagai and Oba) uses a static permittivity of 13.4, from our DFT code's perturbation theory with r²SCAN. That functional gives this crystal a direct gap of only 0.49 eV, so the permittivity is a rough one, from a coarse k-mesh that avoids the points of high symmetry.", "VASP then relaxed the perfect cell and one of the defect's structures in HSE06, on the same lattice but without dispersion forces. The perfect cell's atoms moved by up to 0.01 Å, which gained 0.00 eV, and the defect's structures were given the same moves beforehand. The valence-band top is the perfect cell's highest level, moved by r²SCAN's step from its k-point to the true top. The gap of 0.84 eV is HSE06's by our DFT code on r²SCAN's structure, plus the 0.01 eV by which relaxing widened it at the cell's k-point. These values leave out spin–orbit coupling, which narrows the ground state's gap by 0.14 eV.", "With r²SCAN+rVV10, VASP also relaxed the states that are stable or nearly so in a larger supercell, of 96 atoms whose images lie 14.1 Å apart, and corrected them likewise. That changed their energies by 0.00 eV at 0. HSE06 wasn't run in that cell, and its energies at those charges are given the same changes.", "The defect is neutral at every Fermi level, with no level found in the gap. No positive state was found to be stable in the gap. No negative state was found to be stable in the gap.", "Counting from the valence-band top, the study from r²SCAN+rVV10's energies, in HSE06's gap of 0.83 eV on r²SCAN's structure, has no level in the gap.", "At a charge of 0, it has 4 Ga at 2.61 Å, where As had 4 Ga at 2.47 Å.", "The defect's own relaxation in HSE06 gained 0.00 eV at 0.", "The remaining notes are on the crystal's structure and ground state.", "In r²SCAN+rVV10, a gap as narrow as this crystal's is often half the real one, or less."]}, "run_times": {"this_property": ["Our DFT code, r²SCAN single point, 2 runs (8 atoms): 6 s (54 k-points) and 8 s (256 k-points) on 4 vCPUs (AMD EPYC).", "Our DFT code, r²SCAN single point with band energies, 3 runs (8 atoms): from 4 s (5×5×5 k-mesh, bands at 4 k-points) to 14 s (128 k-points, bands at 48 k-points) on 4 vCPUs (AMD EPYC), summing to 25 s.", "Our DFT code, HSE06 single point with band energies (8 atoms, 5×5×5 k-mesh, bands at 1 k-point): 26 s on 16 vCPUs (AMD EPYC).", "Our DFT code, r²SCAN DFPT permittivity and Born charges with their ground state (8 atoms, 54 k-points): 3.7 min on 4 vCPUs (Intel Xeon Platinum 8259CL).", "Our DFT code, r²SCAN DFPT Γ-point phonons with their ground state (8 atoms, 54 k-points): 6.3 min on 4 vCPUs (AMD EPYC 9R45).", "pydefect, finite-size charge corrections, 11 runs: 2 to 3 s each on 4 vCPUs (AMD EPYC), summing to 23 s.", "Its runs, timed or not, include those on the perfect crystal, and the semilocal search for the defect's structures."]}}